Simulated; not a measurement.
{"formula": "Ba3Sn2", "space_group": "P4_32_12", "property": "surface energy and band edges", "of": {"face": "(1 0 5)", "termination": "BaSn (out of BaSn2), with Ba (out of Ba2Sn) at 0.54 Å, BaSn at 2.11 Å, BaSn (out of Ba2Sn) at 2.35 Å, 2 Ba at 2.67 Å, Sn (out of BaSn2) at 2.82 Å and BaSn2 at 3.18 Å beneath it as cut"}, "method": {"name": "r²SCAN on a slab", "program": "dft"}, "notes": ["The cut isn't flat, but goes round some atoms.", "The cut breaks 17.4 Ba–Sn (3.54 to 3.95 Å) bonds per nm², besides 8.7 Ba–Ba (3.66 to 4.38 Å) contacts, for the two new faces together.", "The slab is bare and stoichiometric. A learned potential (PET-OMat) chose its cut and starting positions, from which r²SCAN relaxed it, with its middle held.", "The values leave out spin–orbit coupling."], "caution": "Some of these results are doubtful; see the notes after them.", "values": {"surface_energy_J_per_m2": null, "ionisation_energy_eV": null, "electron_affinity_eV": null}, "structure": {"cell": {"a": 6.68, "c": 18.021}, "sites": [["Ba", "4a", 0.1765, 0.1765, 0], ["Ba", "8b", 0.0834, 0.3411, 0.386], ["Sn", "8b", 0.0851, 0.1723, 0.7974]], "relaxed_in": "r²SCAN", "starting_structure": "a calculated one from the Materials Project", "slab": {"atoms": 80, "thickness_A": 12.7, "surface_cell": {"a": 6.68, "b": 37.95, "gamma": 90.0}}}, "ground_state": {"method": "r²SCAN", "program": "dft", "energy_above_hull_meV_per_atom": 0, "magnetic_order": "none"}, "notes_on_the_results": {"notes": ["More than 3.5 Å below the face, neighbouring atoms move 0.6 Å against each other as the slab relaxes, so it may no longer be a piece of this crystal. So its figures are unreliable, and none is given as a value.", "The remaining notes are on the crystal's structure and ground state.", "At its size, the gap in r²SCAN is typically 20 to 40% too narrow, by our tests, and can be under half the real one."], "on_the_method": {"known_error": "None applies, since it gives no value."}}, "run_times": {"this_property": ["The learned potential PET-OMat, first guess at the structure, which DFT may not use (20 atoms): 8 s on 4 vCPUs (Intel Xeon).", "The learned potential PET-OMat, screening and relaxations of candidate slabs, 3 runs (at most 128 atoms): from 75 s (1 face) to 6.3 min (14 faces) on 16 vCPUs (AMD EPYC), summing to 9.2 min.", "r²SCAN relaxation in a fixed cell (40 atoms, 4 k-points, cell with vacuum, 6 steps): 39 s on 16 vCPUs (AMD EPYC).", "r²SCAN single point (40 atoms, 10 k-points, cell with vacuum): 77 s on 16 vCPUs (AMD EPYC).", "r²SCAN single point (20 atoms, 70 k-points): 98 s on 4 vCPUs (Intel Xeon 6975P-C).", "r²SCAN relaxation in a fixed cell, 8 runs (cell with vacuum): from 30 s (20 atoms, 16 k-points, 5 steps) to 5.5 min (120 atoms, 6 k-points, 5 steps) on 16 vCPUs (AMD EPYC), summing to 21 min.", "r²SCAN single point, 8 runs: from 18 s (40 atoms, 3 k-points, cell with vacuum) to 5.3 min (80 atoms, 18 k-points, cell with vacuum) on 16 vCPUs (AMD EPYC), summing to 15 min.", "r²SCAN single point (120 atoms, 18 k-points, cell with vacuum): 5.5 min on 32 vCPUs (AMD EPYC).", "r²SCAN single point, 2 runs (20 atoms): 30 s (9 k-points, cell with vacuum) and 41 s (50 k-points) on 4 vCPUs (AMD EPYC).", "r²SCAN single point with band energies, 2 runs (cell with vacuum): 87 s (40 atoms, 25 k-points, bands at 16 k-points) and 2.4 min (60 atoms, 10 k-points, bands at 10 k-points) on 16 vCPUs (AMD EPYC).", "r²SCAN single point with band energies, 2 runs (20 atoms, bands at 1 k-point): 28 s (16 k-points) and 41 s (36 k-points) on 4 vCPUs (AMD EPYC).", "HSE06 single point with band energies (20 atoms, 16 k-points, bands at 4 k-points): 62 s on 32 vCPUs (AMD EPYC).", "HSE06 single point, 3 runs (cell with vacuum): from 45 s (20 atoms, 9 k-points) to 9.2 min (80 atoms, 3 k-points) on 16 vCPUs (AMD EPYC), summing to 12 min.", "Together these used 20 vCPU-hours.", "These runs were for 4 cuts of its faces together."]}}